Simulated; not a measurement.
{"material": "amorphous SiO₂/largely crystalline HfO₂ with an oxide layer of 50% Rb and 50% Sr, at 10.9×10¹⁴ cations/cm²", "family": "thinner and thicker dipole layers between amorphous silica and largely crystalline hafnia", "design": {"dopant": "Rb", "codopant": "Sr", "share": 50, "cations": 12}, "added_cations_1e14_per_cm2": {"Rb": 5.44, "Sr": 5.44}, "method": "Learned potentials made this structure. NEP89 quenched the two films, and PET-MAD relaxed them, and then, with every mass set to 25 u, melted the middle of the stack at 5000 K, held it at 3200 K for 4.5 ps, cooled it to 1400 K in 9 ps and then to 100 K, and relaxed it. r²SCAN at 500 eV (PAW, Γ point, dipole correction) then relaxed it for up to 12 steps, towards 0.12 eV/Å. Atoms tagged 0 stayed where the potentials put them, and those tagged 2 moved as one body. The undoped stacks' and crystalline oxides' values were calculated beforehand in the DFT code, with the same PAW files. A threshold shift is the vacuum step of a blank, which is the same stack with a layer of HfO₂, less this stack's. The blank's layer has as many cations as this one. What HSE06 adds to the blank is taken from a blank with eight. No cell was tested for whether bonds still join the silica to the hafnia.", "check_against_measurements": "At this dose the method failed its check. With La, Al and Y, mean shifts from the blank were 0.37 V off, where predicting no shift gives 0.29, though the three came out in the measured order. From the stack with no layer, which wasn't the check's zero, they were 0.20 V off. The measured values were interpolated or scaled from other doses, and the other elements and quantities are unchecked at this one. No measured shift was compared for Rb. Measured with Sr alone, in other stacks: the most negative of five caps of unknown dose (Kirsch et al., Applied Physics Letters, 2008), whose shifts were 0.25 to 0.6 V in size (Sivasubramani et al., VLSI Symposium 2007).", "limits": "There is no silicon channel, gate metal or fixed charge, and the layer was put at the interface by hand. The potentials have no explicit long-range electrostatics. PET-MAD's energies favour large dipoles more than r²SCAN's do, so it probably exaggerates differences between layers. The slab's free faces can set its gap. The melt's height is fixed by an assumed volume for each oxide, which the added thickness mostly repeats.", "note": "This is one small glass. Its step scatters from glass to glass by 0.6 to 1.2 V, depending on the layer, so only the mean of many is a prediction. A state's shares are as the DFT code divides it among the atoms, and another division would give other shares.", "zero_of_the_shifts": "The blank only adds HfO₂ to HfO₂, which should shift nothing, yet its vacuum step lies 0.41 ± 0.05 V from that of the stack with no layer, for an unknown cause. So the zero of these shifts is unsure by about that much, and those from the blank were mostly more negative than the measured ones.", "threshold_shift_of_all_cells_V": {"mean": -2.36, "standard_error": 0.113, "cells": 120, "mean_from_the_stack_with_no_layer": -1.944}, "r2SCAN": {"vacuum_step_hafnia_less_silica_eV": 2.383, "slab_gap_eV": 1.861, "highest_filled_state_shares": {"Si": 0.0, "O": 0.95, "Hf": 0.05, "Sr": 0.0, "Rb": 0.0}, "lowest_empty_state_shares": {"Si": 0.29, "O": 0.66, "Hf": 0.0, "Sr": 0.03, "Rb": 0.02}, "threshold_shift_V": -3.837, "largest_force_left_eV_per_angstrom": 0.065, "dopants": {"Rb": {"effective_coordination_number": 5.64, "oxygen_bond_angstrom": 2.878, "share_of_its_oxygens_on_Si": 0.58, "share_of_its_oxygens_on_Hf": 0.47}, "Sr": {"effective_coordination_number": 4.58, "oxygen_bond_angstrom": 2.486, "share_of_its_oxygens_on_Si": 0.39, "share_of_its_oxygens_on_Hf": 0.57}}, "Si_O_Si_bridges": 43, "oxygens_on_one_Si": 10, "O_O_bonds": 0}, "structure_from_the_learned_potentials": {"cell_angstrom": [10.5, 10.5, 31.0], "elements": "Si O Si O O O O O O Si O O Si O O O Si O O O Si O O O Si O O O O O Si O Si Si Si Si Si Si O O O O O Si Si O O O Si O O Si O Si Si O O Si O Si O O O O Si O O O O O Si O O O O Hf O O O O Hf O O Hf O Hf Hf O O O O O Hf O Hf O Hf O Hf Hf Hf O Hf O Hf O Hf O Hf O O Hf O O Hf O Hf O O O O O O Hf Hf Hf Hf O O O O Hf O O O O O O O O O Hf O O Sr Sr Rb Sr Sr O O Rb Sr O O O Rb Rb O Rb Sr O O O Rb", "tags": "110101100111101110000000111110101111000111001001001010011001101110010001122221121222121211112112111212122211222112112211121112211222222211112212111111111111111111111", "positions_angstrom": [[8.265, 4.527, 16.273], [7.953, 2.005, 13.164], [9.562, 9.841, 6.703], [0.885, 8.783, 12.035], [8.583, 8.67, 6.095], [9.582, 4.057, 12.994], [1.031, 2.116, 12.395], [3.155, 3.699, 8.258], [9.185, 4.072, 5.999], [3.946, 6.516, 10.985], [0.801, 0.247, 10.353], [9.45, 2.014, 10.909], [8.229, 7.75, 9.743], [2.905, 9.26, 7.991], [4.144, 7.551, 9.711], [5.76, 3.693, 9.987], [2.943, 8.624, 9.464], [1.441, 1.63, 7.694], [7.373, 2.01, 6.178], [2.531, 6.176, 7.708], [7.741, 3.559, 6.629], [5.068, 5.57, 7.988], [2.299, 7.861, 5.768], [6.284, 1.317, 8.449], [0.518, 1.731, 10.917], [1.253, 2.884, 9.981], [9.455, 8.904, 9.862], [5.172, 5.736, 11.63], [8.557, 10.263, 12.05], [8.574, 0.166, 7.72], [7.777, 8.805, 12.502], [7.752, 3.458, 8.285], [2.554, 8.862, 12.23], [6.8, 2.613, 9.337], [5.683, 4.142, 11.612], [8.228, 1.285, 11.723], [7.122, 0.737, 7.193], [2.515, 6.272, 6.091], [0.587, 4.054, 7.714], [3.148, 9.548, 10.814], [4.809, 3.156, 12.462], [3.113, 5.373, 10.121], [2.121, 0.061, 5.79], [1.067, 1.28, 6.125], [8.048, 3.628, 13.343], [4.037, 5.784, 5.614], [10.129, 0.573, 5.791], [1.406, 8.093, 9.697], [3.575, 5.255, 8.543], [0.416, 9.106, 7.215], [7.197, 4.346, 12.181], [7.108, 8.424, 6.794], [7.567, 4.064, 14.81], [5.492, 5.781, 6.428], [1.964, 9.177, 6.665], [7.323, 8.143, 11.044], [6.467, 9.207, 13.329], [1.657, 3.068, 8.43], [7.347, 8.009, 8.354], [0.619, 3.47, 13.314], [8.928, 6.336, 9.794], [6.373, 9.893, 6.635], [3.07, 7.276, 12.121], [1.406, 4.792, 12.886], [0.38, 9.152, 10.493], [0.985, 2.749, 5.416], [1.237, 5.369, 5.543], [7.071, 1.709, 10.686], [6.233, 7.219, 6.162], [6.572, 4.59, 6.102], [0.334, 4.105, 6.113], [8.838, 7.915, 13.318], [2.357, 6.46, 19.25], [2.431, 8.281, 23.764], [0.668, 3.347, 25.579], [4.18, 7.167, 24.05], [5.925, 5.76, 23.565], [0.937, 9.954, 21.097], [4.25, 1.821, 21.992], [7.684, 0.54, 25.515], [6.017, 0.667, 21.425], [4.176, 3.351, 25.577], [0.674, 0.538, 25.521], [4.173, 1.916, 24.052], [0.725, 8.771, 17.516], [0.68, 7.164, 24.057], [9.295, 6.161, 21.346], [7.672, 3.35, 25.575], [7.833, 1.554, 21.83], [1.686, 6.055, 16.275], [7.021, 4.79, 17.28], [9.049, 5.904, 15.989], [9.422, 4.5, 25.152], [8.678, 6.284, 19.542], [4.416, 3.318, 20.522], [2.418, 0.504, 23.567], [0.691, 10.218, 18.8], [2.697, 10.058, 19.238], [9.656, 0.519, 21.274], [2.422, 4.499, 25.152], [2.743, 0.305, 21.208], [5.924, 3.032, 23.757], [2.745, 5.079, 17.635], [4.172, 5.791, 25.518], [0.67, 1.914, 24.05], [4.186, 8.599, 25.579], [5.876, 7.967, 21.21], [0.614, 7.003, 21.796], [5.925, 4.501, 25.146], [7.679, 8.6, 25.576], [5.93, 8.284, 23.755], [5.751, 5.551, 18.621], [2.669, 3.34, 16.54], [9.423, 5.76, 23.571], [2.422, 6.302, 21.245], [10.07, 4.376, 21.086], [9.433, 9.752, 25.148], [9.433, 8.282, 23.763], [4.293, 3.992, 18.596], [1.019, 4.076, 18.485], [9.38, 9.869, 19.655], [0.684, 8.596, 25.584], [5.668, 7.446, 19.318], [0.969, 3.164, 20.432], [0.716, 2.881, 16.821], [7.675, 1.916, 24.046], [5.932, 9.749, 25.147], [5.586, 1.75, 19.78], [0.707, 1.846, 21.981], [5.927, 0.507, 23.565], [7.671, 5.792, 25.524], [7.68, 7.167, 24.051], [4.176, 0.54, 25.52], [2.421, 3.028, 23.767], [9.428, 0.506, 23.56], [2.416, 5.756, 23.569], [4.472, 9.712, 21.371], [7.003, 9.562, 20.893], [2.69, 2.01, 20.0], [4.442, 6.161, 17.176], [0.674, 5.789, 25.529], [2.431, 9.749, 25.152], [7.558, 7.069, 21.963], [9.422, 3.034, 23.758], [0.117, 6.56, 14.352], [0.354, 5.461, 10.574], [8.043, 3.216, 19.474], [3.326, 8.373, 17.597], [10.401, 6.609, 18.0], [4.111, 7.098, 21.886], [0.609, 2.882, 14.782], [6.564, 7.011, 14.987], [3.801, 1.433, 17.826], [4.678, 10.136, 16.51], [1.025, 1.035, 17.241], [2.932, 9.625, 13.527], [7.217, 9.529, 18.14], [0.329, 10.391, 14.671], [9.21, 3.348, 16.818], [3.991, 1.514, 10.475], [4.962, 0.169, 14.312], [10.291, 1.696, 19.656], [5.805, 4.739, 20.472], [2.674, 4.353, 21.082], [3.745, 4.794, 14.396]]}, "structure_after_r2SCAN": {"cell_angstrom": [10.5, 10.5, 31.0], "elements": "Si O Si O O O O O O Si O O Si O O O Si O O O Si O O O Si O O O O O Si O Si Si Si Si Si Si O O O O O Si Si O O O Si O O Si O Si Si O O Si O Si O O O O Si O O O O O Si O O O O Hf O O O O Hf O O Hf O Hf Hf O O O O O Hf O Hf O Hf O Hf Hf Hf O Hf O Hf O Hf O Hf O O Hf O O Hf O Hf O O O O O O Hf Hf Hf Hf O O O O Hf O O O O O O O O O Hf O O Sr Sr Rb Sr Sr O O Rb Sr O O O Rb Rb O Rb Sr O O O Rb", "tags": "110101100111101110000000111110101111000111001001001010011001101110010001122221121222121211112112111212122211222112112211121112211222222211112212111111111111111111111", "positions_angstrom": [[8.409, 4.913, 16.162], [8.058, 2.19, 13.14], [9.562, 9.841, 6.703], [1.035, 8.879, 12.083], [8.583, 8.67, 6.095], [9.744, 4.187, 12.842], [1.11, 2.196, 12.397], [3.155, 3.699, 8.258], [9.185, 4.072, 5.999], [4.011, 6.579, 10.956], [0.805, 0.301, 10.384], [9.502, 2.162, 10.873], [8.225, 7.814, 9.768], [2.905, 9.26, 7.991], [4.178, 7.59, 9.663], [5.754, 3.701, 9.99], [2.972, 8.659, 9.468], [1.441, 1.63, 7.694], [7.373, 2.01, 6.178], [2.531, 6.176, 7.708], [7.741, 3.559, 6.629], [5.068, 5.57, 7.988], [2.299, 7.861, 5.768], [6.284, 1.317, 8.449], [0.548, 1.789, 10.947], [1.3, 2.904, 9.98], [9.526, 8.891, 9.893], [5.271, 5.816, 11.548], [8.692, 10.407, 11.979], [8.574, 0.166, 7.72], [7.861, 8.979, 12.447], [7.752, 3.458, 8.285], [2.714, 9.001, 12.208], [6.786, 2.617, 9.341], [5.818, 4.249, 11.596], [8.305, 1.423, 11.722], [7.122, 0.737, 7.193], [2.515, 6.272, 6.091], [0.587, 4.054, 7.714], [3.224, 9.643, 10.743], [5.026, 3.307, 12.57], [3.163, 5.416, 10.124], [2.121, 0.061, 5.79], [1.067, 1.28, 6.125], [8.2, 3.829, 13.257], [4.037, 5.784, 5.614], [10.129, 0.573, 5.791], [1.444, 8.138, 9.74], [3.575, 5.255, 8.543], [0.416, 9.106, 7.215], [7.375, 4.453, 12.009], [7.108, 8.424, 6.794], [7.745, 4.395, 14.676], [5.492, 5.781, 6.428], [1.964, 9.177, 6.665], [7.311, 8.335, 11.002], [6.615, 9.492, 13.299], [1.657, 3.068, 8.43], [7.347, 8.009, 8.354], [0.769, 3.616, 13.279], [8.854, 6.371, 9.81], [6.373, 9.893, 6.635], [3.225, 7.409, 12.109], [1.592, 4.89, 12.785], [0.43, 9.195, 10.565], [0.985, 2.749, 5.416], [1.237, 5.369, 5.543], [7.12, 1.753, 10.681], [6.233, 7.219, 6.162], [6.572, 4.59, 6.102], [0.334, 4.105, 6.113], [8.935, 8.028, 13.144], [2.491, 7.003, 19.121], [2.562, 8.922, 23.624], [0.799, 3.988, 25.439], [4.311, 7.808, 23.91], [6.057, 6.401, 23.424], [1.087, 10.581, 21.011], [4.384, 2.439, 21.849], [7.815, 1.181, 25.375], [6.151, 1.265, 21.296], [4.307, 3.992, 25.437], [0.806, 1.179, 25.381], [4.305, 2.557, 23.912], [0.822, 9.322, 17.468], [0.811, 7.805, 23.917], [9.405, 6.78, 21.211], [7.803, 3.991, 25.434], [7.963, 2.153, 21.675], [1.854, 6.632, 16.106], [7.146, 5.278, 17.106], [9.252, 6.249, 15.863], [9.554, 5.141, 25.012], [8.728, 6.851, 19.394], [4.534, 3.899, 20.385], [2.55, 1.145, 23.427], [0.85, 10.756, 18.784], [2.868, 10.605, 19.18], [9.791, 1.145, 21.183], [2.553, 5.14, 25.012], [2.9, 0.91, 21.14], [6.055, 3.672, 23.617], [2.883, 5.649, 17.508], [4.304, 6.432, 25.378], [0.801, 2.554, 23.91], [4.318, 9.24, 25.438], [5.985, 8.567, 21.084], [0.725, 7.624, 21.614], [6.056, 5.142, 25.006], [7.811, 9.241, 25.436], [6.062, 8.925, 23.615], [5.916, 6.107, 18.508], [2.748, 3.886, 16.428], [9.554, 6.401, 23.431], [2.533, 6.87, 21.151], [10.223, 5.012, 20.909], [9.564, 10.393, 25.008], [9.565, 8.922, 23.623], [4.427, 4.579, 18.455], [1.129, 4.675, 18.343], [9.517, 10.444, 19.615], [0.816, 9.238, 25.444], [5.764, 8.007, 19.178], [1.113, 3.761, 20.306], [0.846, 3.335, 16.82], [7.806, 2.557, 23.906], [6.064, 10.39, 25.007], [5.709, 2.335, 19.634], [0.818, 2.486, 21.839], [6.059, 1.148, 23.424], [7.802, 6.433, 25.384], [7.811, 7.808, 23.911], [4.308, 1.181, 25.38], [2.552, 3.669, 23.627], [9.56, 1.148, 23.42], [2.548, 6.396, 23.428], [4.598, 10.316, 21.329], [7.06, 10.166, 20.664], [2.826, 2.595, 19.859], [4.603, 6.702, 17.024], [0.805, 6.43, 25.389], [2.563, 10.39, 25.012], [7.693, 7.729, 21.814], [9.553, 3.675, 23.618], [0.332, 6.83, 14.258], [0.222, 5.439, 10.667], [8.177, 3.786, 19.379], [3.556, 8.906, 17.632], [10.541, 7.13, 17.922], [4.211, 7.7, 21.724], [0.71, 3.113, 14.76], [6.74, 7.581, 15.244], [3.946, 1.961, 17.748], [4.852, 10.644, 16.406], [1.312, 1.521, 17.194], [3.167, 9.863, 13.416], [7.408, 10.13, 18.035], [0.756, 10.616, 14.939], [9.306, 3.711, 16.729], [3.907, 1.688, 10.834], [5.151, 0.581, 14.239], [10.464, 2.278, 19.475], [5.94, 5.314, 20.34], [2.8, 4.931, 20.953], [3.982, 5.225, 14.379]]}, "run_times": ["melt and quench of 2 cells with the learned potential PET-MAD, 64 runs (165 atoms): 2,137 to 5,387 s each on 4 vCPUs (AMD EPYC, Intel Xeon).", "r²SCAN relaxation, 121 runs (165 atoms): 129 to 1,321 s each on 16 vCPUs (AMD EPYC, Intel Xeon).", "HSE06 single point, 4 runs (165 atoms): 450 to 978 s each on 16 vCPUs (AMD EPYC, Intel Xeon)."]}